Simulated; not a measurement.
{"formula": "C18H12Br5Fe2N6S6", "space_group": "R3", "property": "relaxed structure and formation energy", "method": {"name": "r²SCAN+rVV10", "program": "dft", "known_error": "On molecular and organic crystals with hydrogen in our tests, none with a Hubbard U, it put 14 formation energies 0.1 eV per atom below their measured enthalpies, and made volumes 5% too small, on average. Its competing phases and elements may have used any of our builds. Put on one zero, their energies agreed within 0.13 meV per atom in nine of ten, but about one magnetic run in fifty ended in another state."}, "notes": ["The hull is built from a list of measured and predicted phases of these elements, in the same method. Most of those were relaxed by a learned potential and then loosely by DFT, which in a few left the potential's cell as it was.", "In our tests the cohesive energies of 22 transition metals missed by 0.4 eV per atom on average, and a compound carries its elements' errors in proportion.", "The formation energy leaves out zero-point energy, which matters with so much hydrogen.", "The cohesive energy is relative to free atoms, and not to free molecules.", "An organic compound can lie far above the hull and still keep, since its bonds change only over high barriers.", "The groups are judged by their atoms' distances, and leave out bonds to metals.", "A label such as Fe1 counts that element's sites, in the structure's order.", "Our list of phases has no other structure of this formula, so none was compared.", "Without a U, the gap in r²SCAN+rVV10 of a compound with moments on an open d shell can be several times too narrow.", "r²SCAN+rVV10 can choose the wrong magnetic order, or give one to a crystal that really has none."], "caution": "Some of these results are doubtful; see the notes after them.", "structure": {"cell": {"a": 11.999, "c": 17.601}, "sites": [["Fe", "3a", 0, 0, 0.0009], ["Fe", "3a", 0, 0, 0.3571], ["C", "9b", 0.0038, 0.1733, 0.4819], ["C", "9b", 0.0446, 0.7085, 0.2706], ["C", "9b", 0.055, 0.8045, 0.3171], ["C", "9b", 0.066, 0.5402, 0.0527], ["C", "9b", 0.1702, 0.3745, 0.4276], ["C", "9b", 0.195, 0.1126, 0.232], ["N", "9b", 0.0449, 0.1531, 0.4171], ["N", "9b", 0.1417, 0.1233, 0.2948], ["H", "9b", 0.0145, 0.7728, 0.6104], ["H", "9b", 0.165, 0.0671, 0.5174], ["H", "9b", 0.1665, 0.0228, 0.2032], ["H", "9b", 0.1929, 0.098, 0.7474], ["S", "9b", 0.0019, 0.4146, 0.1751], ["S", "9b", 0.0779, 0.7243, 0.864], ["Br", "3a", 0, 0, 0.6458], ["Br", "3a", 0, 0, 0.8677], ["Br", "9b", 0.0399, 0.2021, 0.0426]], "relaxed_in": "r²SCAN+rVV10", "before_relaxation": {"source": "a measured one from the Crystallography Open Database", "space_group": "R3", "cell": {"a": 12.064, "c": 17.691}, "sites": [["Fe", "3a", 0, 0, 0], ["Fe", "3a", 0, 0, 0.3568], ["C", "9b", 0.0038, 0.1756, 0.4819], ["C", "9b", 0.0475, 0.7094, 0.2716], ["C", "9b", 0.0574, 0.805, 0.3164], ["C", "9b", 0.0656, 0.5384, 0.0527], ["C", "9b", 0.1697, 0.3758, 0.4263], ["C", "9b", 0.1969, 0.1159, 0.2323], ["N", "9b", 0.0443, 0.1543, 0.4172], ["N", "9b", 0.1426, 0.1247, 0.2944], ["H", "9b", 0.0028, 0.7595, 0.6126], ["H", "9b", 0.1706, 0.0599, 0.5109], ["H", "9b", 0.1732, 0.0383, 0.2087], ["H", "9b", 0.2078, 0.104, 0.7455], ["S", "9b", 0.0003, 0.4124, 0.174], ["S", "9b", 0.0743, 0.7224, 0.8648], ["Br", "3a", 0, 0, 0.6444], ["Br", "3a", 0, 0, 0.8679], ["Br", "9b", 0.0392, 0.1998, 0.0422]]}}, "values": {"formation_energy_eV_per_atom": -0.07, "energy_above_hull_meV_per_atom": 238, "cohesive_energy_eV_per_atom": 4.79, "band_gap_eV": 0.78, "gap_is_direct": true, "least_direct_gap_eV": 0.78, "density_g_per_cm3": 2.31, "volume_Å3_per_atom": 14.93, "magnetic_order": "ferromagnetic", "kind_of_order_is_decided_in_this_method": false, "net_moment_μB_per_formula_unit": 5.0, "covalent_groups_of_non_metals_per_formula_unit": {"C6H4N2S2": 3}, "dimensions_of_bonding": 0, "is_polar": true, "nearest_neighbours_Å": {"C–H": 1.08, "C–N": 1.31, "C–C": 1.36, "C–S": 1.7, "Fe–N": 1.94, "Fe–Br": 2.34, "H–Br": 2.69}, "neighbours": {"Fe1": "4 Br at 2.34 Å [FeBr₄ tetrahedron]", "Fe2": "6 N (3 at 1.94 and 3 at 1.95 Å) [FeN₆ octahedron, angles 82 to 94°]", "C1 and C6": "1 H at 1.08 Å, 1 N at 1.31 Å and 1 S at 1.70 to 1.71 Å (N–C–S 114°)", "C2 and C5": "1 H at 1.08 Å, 1 C at 1.36 to 1.37 Å and 1 S at 1.71 Å (C–C–S 110°)", "C3 and C4": "2 C at 1.36 to 1.44 Å and 1 N at 1.38 to 1.39 Å", "N1 and N2": "2 C at 1.31 to 1.39 Å (111° apart) and 1 Fe at 1.94 to 1.95 Å", "H1, H2, H3 and H4": "1 C at 1.08 Å", "S1 and S2": "2 C at 1.70 to 1.71 Å (91° apart)", "Br1": "3 H at 2.69 Å", "Br2 and Br3": "1 Fe at 2.34 Å"}, "lowest_mixture_of_other_formulas": [{"formula": "C", "share_of_atoms": 0.367}, {"formula": "NH4Br", "space_group": "P-43m", "share_of_atoms": 0.286, "formation_energy_eV_per_atom": -0.6, "structure_is_from": "the Materials Project"}, {"formula": "NH4FeBr4", "space_group": "I4_1/a", "share_of_atoms": 0.136, "formation_energy_eV_per_atom": -0.639, "structure_is_by_analogy": true}, {"formula": "FeS2", "space_group": "Pnnm", "share_of_atoms": 0.082, "formation_energy_eV_per_atom": -0.57, "structure_is_from": "the Materials Project"}, {"formula": "S", "share_of_atoms": 0.068}, {"formula": "N2", "space_group": "P4_2/mnm", "share_of_atoms": 0.061, "formation_energy_eV_per_atom": -0.047, "structure_is_from": "the Materials Project"}], "energy_above_that_mixture_meV_per_atom": 238}, "measured": ["Measured at 100 K: a = 12.064 Å and c = 17.691 Å (Abedi et al., Acta Crystallographica E, 2011; COD 2229407). The relaxed volume is 1.6% smaller. In the measured cell, the relaxed fractional coordinates put every atom but H within 0.05 Å of its measured place, and every H within 0.20 Å. A measured place of H is often rough, above all where it was found with X-rays, which hardly see H and put it too near the atom that it is bonded to."], "notes_on_the_results": {"notes": ["DFT reaches this structure both by itself and after a learned potential has taken the relaxation's first steps. No distortion of lower symmetry was looked for, except any that an order of spins or orbitals brings, so the crystal may be unstable against one.", "The strongest bonds, judged by their lengths, form separate FeC₁₈N₆H₁₂S₆ and FeBr₄ groups and single Br atoms, and the shortest contact between those is H–H at 2.46 Å. That joins two of one kind of part, and not parts of different kinds. Between atoms other than H it is C–S at 3.33 Å.", "The formation energy is relative to ferromagnetic bcc Fe, graphite, N₂ molecules, H₂ molecules, orthorhombic S₈ and solid Br₂.", "The FeS₂ in the mixture lies 7 meV per atom below its usual form, which is in space group Pa-3 (COD 7700358).", "The magnetic order is undecided, since the lowest states are too close to rank with confidence. The spins lie 9.1 Å or more apart and hardly couple, so they would be paramagnetic at all but the lowest temperatures.", "The band gap is direct, at the zone-boundary point k = (0.5, 0, 0.5). Both edges of the gap belong to the minority spin. The valence bands are as high at Γ, to within 0.01 eV. Here k is in the reciprocal axes of the conventional cell."]}, "run_times": {"relaxation_and_ground_state": ["The learned potential PET-OMat, first guess at the structure, which DFT may not use (49 atoms): 15 s on 4 vCPUs (Intel Xeon).", "r²SCAN+rVV10 single point, 4 runs (49 atoms, spin-polarised): from 53 s (3×3×3 k-mesh) to 7.1 min (4×4×4 k-mesh) on 16 vCPUs (AMD EPYC), summing to 11 min.", "r²SCAN+rVV10 relaxation, 5 runs (spin-polarised): from 23 s (49 atoms, 32 k-points, 2 steps) to 70 s (49 atoms, 3×3×3 k-mesh, 10 steps) on 16 vCPUs (AMD EPYC), summing to 3.6 min.", "r²SCAN+rVV10 single point, 7 runs: from 10 s (49 atoms, 32 k-points, light settings) to 60 s (98 atoms, 16 k-points, spin-polarised, light settings) on 16 vCPUs, summing to 3.8 min.", "r²SCAN+rVV10 single point with band energies, 2 runs (49 atoms, 4×4×4 k-mesh, spin-polarised): 47 s (bands at 25 k-points) and 76 s (bands at 52 k-points) on 16 vCPUs (AMD EPYC).", "Together these used 5.4 vCPU-hours."]}}